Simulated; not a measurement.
{"formula": "Sc2ZrRu3Ge3", "space_group": "Amm2", "property": "relaxed structure and formation energy", "method": {"name": "r²SCAN", "program": "dft", "known_error": "On alloys and other crystals with few anions or none in our tests, it missed measured formation enthalpies by 0.05 eV per atom and volumes by 1.5% on average. Its competing phases and elements may have used one too. Put on one zero, their energies agreed within 0.13 meV per atom in nine of ten, but about one magnetic run in fifty ended in another state."}, "notes": ["A learned potential took the relaxation's first steps, and DFT finished it. No distortion of lower symmetry was looked for, except any that an order of spins or orbitals brings, so the crystal may be unstable against one.", "The hull is built from a list of measured and predicted phases of these elements, in the same method. Most of those were relaxed by a learned potential and then loosely by DFT, which in a few left the potential's cell as it was.", "In our tests the cohesive energies of 22 transition metals missed by 0.4 eV per atom on average, and a compound carries its elements' errors in proportion.", "The states at the Fermi level are averaged over about 0.1 eV.", "A label such as Ru1 counts that element's sites, in the structure's order.", "Our list of phases has no other structure of this formula, so none was compared."], "caution": "Some of these results are doubtful; see the notes after them.", "values": {"formation_energy_eV_per_atom": -0.848, "energy_above_hull_meV_per_atom": 3, "cohesive_energy_eV_per_atom": 5.77, "band_gap_eV": 0.0, "states_at_fermi_level_per_eV_per_atom": 0.38, "unenhanced_sommerfeld_coefficient_mJ_per_K2_per_mol_of_atoms": 0.89, "density_g_per_cm3": 7.96, "volume_Å3_per_atom": 16.28, "magnetic_order": "ferrimagnetic", "kind_of_order_is_decided_in_this_method": false, "net_moment_μB_per_formula_unit": 0.01, "dimensions_of_bonding": 3, "is_polar": true, "nearest_neighbours_Å": {"Ru–Ge": 2.47, "Sc–Ge": 2.74, "Zr–Ge": 2.77}, "neighbours": {"Sc": "5 Ge (4 at 2.74 and 1 at 2.79 Å), 6 Ru (2 at 2.97, 2 at 3.02 and 2 at 3.05 Å), 4 Sc (2 at 3.56 and 2 at 3.63 Å) and 2 Zr at 3.62 Å", "Zr": "5 Ge (4 at 2.77 and 1 at 2.82 Å), 6 Ru (2 at 2.96 and 4 at 3.01 Å), 2 Zr at 3.56 Å and 4 Sc at 3.62 Å", "Ru1": "4 Ge (2 at 2.47 and 2 at 2.65 Å), 2 Zr at 2.96 Å, 2 Ru at 2.99 Å and 4 Sc at 3.02 Å", "Ru2": "4 Ge (2 at 2.47, 1 at 2.63 and 1 at 2.64 Å), 2 Ru at 2.93 and 2.99 Å, 4 Sc (2 at 2.97 and 2 at 3.05 Å) and 2 Zr at 3.01 Å", "Ge1": "6 Ru at 2.47 Å, 2 Sc at 2.79 Å and 1 Zr at 2.82 Å", "Ge2": "3 Ru (1 at 2.63, 1 at 2.64 and 1 at 2.65 Å), 4 Sc at 2.74 Å and 2 Zr at 2.77 Å"}, "shortest_distances_of_other_pairs_Å": {"Ge–Ge": 3.56}, "lowest_mixture_of_other_formulas": [{"formula": "ScRuGe", "space_group": "P-62m", "share_of_atoms": 0.667, "formation_energy_eV_per_atom": -0.849, "structure_is_from": "the Materials Project"}, {"formula": "ZrRuGe", "space_group": "Ima2", "share_of_atoms": 0.333, "formation_energy_eV_per_atom": -0.854, "structure_is_from": "the Materials Project"}], "energy_above_that_mixture_meV_per_atom": 3}, "structure": {"cell": {"a": 3.562, "b": 11.923, "c": 6.901}, "sites": [["Sc", "4d", 0, 0.2029, 0], ["Zr", "2a", 0, 0, 0.3898], ["Ru", "2b", 0.5, 0, 0.0469], ["Ru", "4e", 0.5, 0.123, 0.6694], ["Ge", "2a", 0, 0, 0.7988], ["Ge", "4e", 0.5, 0.1692, 0.2952]], "relaxed_in": "r²SCAN", "before_relaxation": {"source": "a calculated one from the Open Quantum Materials Database", "space_group": "Amm2", "cell": {"a": 3.593, "b": 11.969, "c": 6.925}, "sites": [["Sc", "4d", 0, 0.2029, 0], ["Zr", "2a", 0, 0, 0.3882], ["Ru", "2b", 0.5, 0, 0.0476], ["Ru", "4e", 0.5, 0.1234, 0.6688], ["Ge", "2a", 0, 0, 0.7985], ["Ge", "4e", 0.5, 0.1696, 0.295]]}}, "notes_on_the_results": {"notes": ["The formation energy is relative to hcp Sc (ferromagnetic in r²SCAN, unlike the real metal; the moments lower that metal by about 40 meV per Sc atom), ω-Zr (lower in r²SCAN than its usual form), hcp Ru and diamond Ge.", "The magnetic order is undecided, since the lowest states are too close to rank with confidence. DFT often gives a metal weak moments that the real one lacks, so this one's may not be real."]}, "run_times": {"relaxation_and_ground_state": ["The learned potential PET-MAD, first guess at the structure, which DFT may not use (9 atoms): 9 s on 4 vCPUs (AMD EPYC).", "r²SCAN single point, 10 runs (9 atoms): from 14 s (224 k-points, light settings) to 98 s (336 k-points, spin-polarised, light settings) on 4 vCPUs (AMD EPYC), summing to 7.2 min.", "r²SCAN single point, 8 runs (spin-polarised): from 25 s (18 atoms, 112 k-points, light settings) to 55 s (9 atoms, 672 k-points) on 16 vCPUs, summing to 4.8 min.", "r²SCAN relaxation, 3 runs (9 atoms): from 17 s (256 k-points, 4 steps) to 57 s (672 k-points, spin-polarised, 5 steps) on 16 vCPUs (AMD EPYC), summing to 1.8 min.", "r²SCAN single point (18 atoms, 336 k-points, spin-polarised): 3.8 min on 16 vCPUs (AMD EPYC).", "r²SCAN relaxation (18 atoms, 336 k-points, spin-polarised, 4 steps): 10 min on 16 vCPUs (AMD EPYC).", "r²SCAN single point with band energies (9 atoms, 672 k-points, bands at 262 k-points, spin-polarised): 51 s on 16 vCPUs (AMD EPYC).", "Together these used 6.2 vCPU-hours."]}}